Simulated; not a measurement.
{"formula": "SrPdCuSb2", "space_group": "P4/nmm", "property": "Mössbauer parameters", "of": {"nucleus": "121Sb"}, "method": {"name": "r²SCAN", "program": "dft", "known_error": "In our tests its isomer shifts missed 16 measured ones by 0.5 mm/s on average, and its quadrupole couplings missed 83 measured ones of various elements, three of them Sb's, by 10% in the median."}, "notes": ["The parameters are for atoms at rest. Velocities are for the γ ray of 37.13 keV. The coupling is eQVzz, for the ground level's tabulated quadrupole moment Q of −543 mb (Stone, IAEA, INDC(NDS)-0833, 2021). A site's number counts its element's sites in the structure's order.", "The isomer shift is against InSb, from the density at the nucleus by a straight line that is fitted to the measured shifts of 16 sites. In our tests that line put InSb itself at +0.47 mm/s, and not at zero. How well it ranks similar crystals hasn't been tested.", "Spin–orbit coupling is left out, which can move the gradients at and beside Sb. In our tests it moved some heavy elements' by next to nothing, and Bi's in Bi₂Se₃ by over half."], "caution": "Some of these results are doubtful; see the notes after them.", "values": {"sites": {"Sb1": {"isomer_shift_mm_per_s": -0.8, "quadrupole_coupling_mm_per_s": 10.12, "Vzz_1e21_V_per_m2": -23.1, "asymmetry": 0, "Vzz_axis": "along c"}, "Sb2": {"isomer_shift_mm_per_s": 1.49, "quadrupole_coupling_mm_per_s": 0.24, "Vzz_1e21_V_per_m2": -0.55, "asymmetry": 0, "Vzz_axis": "along c (towards a neighbouring Pd)"}}, "mean_isomer_shift_mm_per_s": 0.34}, "structure": {"origin_choice": 2, "cell": {"a": 4.572, "c": 11.008}, "sites": [["Sr", "2c", 0.25, 0.25, 0.2397], ["Pd", "2c", 0.25, 0.25, 0.6318], ["Cu", "2a", 0.75, 0.25, 0], ["Sb", "2b", 0.75, 0.25, 0.5], ["Sb", "2c", 0.25, 0.25, 0.8743]], "relaxed_in": "r²SCAN", "starting_structure": "a calculated one, made by putting other elements into a structure from the Materials Project or the Crystallography Open Database and relaxing it with the learned potential PET-OMat"}, "ground_state": {"method": "r²SCAN", "program": "dft", "energy_above_hull_meV_per_atom": 10, "magnetic_order": "none"}, "notes_on_the_results": {"notes": ["At Sb2, a coarser mesh of k-points changes the quadrupole coupling by 0.05 mm/s.", "By Löwdin's projections, Sb1's valence shell holds 1.63 s and 3.36 p electrons, of which the p orbital along the axis of Vzz holds 1.30 electrons, and the two across it 1.03 each on average; Sb2's valence shell holds 1.55 s and 3.95 p electrons, of which the p orbital along the axis of Vzz holds 1.31 electrons, and the two across it 1.32 each on average. These counts move charge from anions to cations, so they compare only between sites with like neighbours, and to about 0.03 electron. In our tests such counts followed large changes of a gradient, but not always those of about 10%. In a few test crystals an s electron was worth about −19 mm/s of shift, and a p electron +1."]}, "run_times": {"this_property": ["r²SCAN single point with electric field gradients (10 atoms, 1,620 k-points): 20 s on 16 vCPUs (AMD EPYC).", "r²SCAN single point with electric field gradients (10 atoms, 784 k-points): 37 s on 4 vCPUs (AMD EPYC).", "r²SCAN single point (10 atoms, 384 k-points): 36 s on 4 vCPUs (AMD EPYC).", "Together these used 10 vCPU-minutes."]}}